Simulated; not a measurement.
{"series": "Al(CH3CH(CH2)CH3)(CH3)* (CH3CH(CH2)CH3 is isobutyl, C4H9), on the clean faces of conductors", "what_changes": "the face", "about": "These values are gathered from the members' own records, and the series may have further members that aren't given here. A pair of members is compared in the methods that have both. The methods disagree on it if two put it in opposite orders, each by more than any stated margin, and it's otherwise too close to tell if one is within that margin. Signs are counted likewise. A percentage is null where the mean size is within the margin. Agreement between methods doesn't show that they're right.", "quantities": [{"quantity": "the energy of Al(solid) + 5 CH4(g) → Al(CH3CH(CH2)CH3)(CH3)* + 4 H2(g), in eV", "methods_and_checks": ["Plane-wave PAW DFT. rev-vdW-DF2 made the structures and vibrations, from starts that learned potentials proposed, and r²SCAN+rVV10, optB88-vdW and RPBE are single points on those structures. optB88-vdW is close kin to rev-vdW-DF2, so their agreement shows little, and RPBE has no dispersion, so it binds large fragments too weakly. A star marks what is adsorbed. Each fragment is alone in its cell on a clean face, where a film that grows is crowded and rough. Energies are electronic, with no zero-point energy unless they say so. Against 9 binding energies of H, O and small molecules on Ru, Rh and Ir, derived from measurements, the mean absolute error was 0.33 eV (29% of the mean size) in rev-vdW-DF2, 0.49 (43%) in r²SCAN+rVV10, 0.33 (29%) in optB88-vdW and 0.29 (25%) in RPBE. In rev-vdW-DF2, all of them were too strong. RPBE's error is mostly that of NH₃ and two alkanes, which it binds too weakly or not at all. In rev-vdW-DF2, 7 differences between them of over 0.2 eV (0.61 on average) were 25% off, and 100% had the right sign. So rev-vdW-DF2 missed our pass mark (0.2 eV and 25%, with differences under 50% off and 85% right in sign). Trends between faces are barely tested. No measured case had a halogen, a precursor or a large ligand, or was on Mo or a compound. In all 26 whole reactions that were checked against tabulated enthalpies (of metal halides, carbonyls and RuO₄), all four methods put the way from the gaseous precursor to the film too far uphill, by a mean 1.6 to 1.9 eV a molecule (47% to 57% of the mean size). Their spread doesn't show this error, and how it's shared among the steps is unknown."], "members": [{"member": "Al₃Ta(110)", "rev-vdW-DF2": 2.46, "r²SCAN+rVV10": 2.72, "optB88-vdW": 2.34, "RPBE": 3.92}, {"member": "Al₃Ti(110)", "note": "In DFT 2 of its 5 starts didn't stay whole, and the lowest of those became Al(CH3CH(CH2)CH3)* + CH3*, so this minimum may be a high and short-lived one, whose energy is no guide to how strongly the face binds it.", "rev-vdW-DF2": 2.27, "r²SCAN+rVV10": 2.58, "optB88-vdW": 2.1, "RPBE": 3.61}, {"member": "D0₂₃-ZrAl₃(110)", "note": "In DFT 3 of its 5 starts didn't stay whole, and the lowest of those became Al(CH3CH(CH2)CH3)* + CH3*, so this minimum may be a high and short-lived one, whose energy is no guide to how strongly the face binds it.", "rev-vdW-DF2": 2.3, "r²SCAN+rVV10": 2.61, "optB88-vdW": 2.18, "RPBE": 3.73}, {"member": "γ-TiAl(110)", "note": "In DFT 3 of its 5 starts didn't stay whole, and the lowest of those became Al(CH3)* + CH3CH(CH2)CH3*, so this minimum may be a high and short-lived one, whose energy is no guide to how strongly the face binds it.", "rev-vdW-DF2": 2.13, "r²SCAN+rVV10": 2.37, "optB88-vdW": 2.0, "RPBE": 3.53}], "agreement": {"margin": 0.05, "all methods but RPBE": {"on_each_member's_sign": {"agree": 4, "disagree": 0}, "on_each_pair's_order": {"agree": 5, "disagree": 0, "too_close_to_tell": 1}}, "all methods": {"on_each_member's_sign": {"agree": 4, "disagree": 0}, "on_each_pair's_order": {"agree": 5, "disagree": 0, "too_close_to_tell": 1}}, "r²SCAN+rVV10 against rev-vdW-DF2": {"on_each_member's_sign": {"agree": 4, "disagree": 0}, "on_each_pair's_order": {"agree": 5, "disagree": 0, "too_close_to_tell": 1}, "mean_difference": 0.28, "mean_absolute_difference_as_percent_of_the_mean_size": 12.2, "mean_absolute_difference_in_changes_between_members_as_percent_of_their_mean_size": 25.5}, "optB88-vdW against rev-vdW-DF2": {"on_each_member's_sign": {"agree": 4, "disagree": 0}, "on_each_pair's_order": {"agree": 5, "disagree": 0, "too_close_to_tell": 1}, "mean_difference": -0.135, "mean_absolute_difference_as_percent_of_the_mean_size": 5.9, "mean_absolute_difference_in_changes_between_members_as_percent_of_their_mean_size": 15.7}, "RPBE against rev-vdW-DF2": {"on_each_member's_sign": {"agree": 4, "disagree": 0}, "on_each_pair's_order": {"agree": 5, "disagree": 0, "too_close_to_tell": 1}, "mean_difference": 1.41, "mean_absolute_difference_as_percent_of_the_mean_size": 61.5, "mean_absolute_difference_in_changes_between_members_as_percent_of_their_mean_size": 38.2}}}]}